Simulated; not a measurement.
{"property": "adsorption energy", "adsorbate": "NH2", "adsorbate_name": "amino radical", "adsorbate_formula": "H2N", "surface": "bare Re(0001)", "series": ["Adsorption of NHx on bare Re(0001), changing the number of H", "Adsorption of the radicals CH3, NH2, OH and F on bare Re(0001), changing the element", "Adsorption of NH2 on the close-packed faces of bare metals, changing the metal"], "definition": "The energy of the slab with one adsorbate, less those of the relaxed clean slab and the free adsorbate, so that a negative one means binding. It has no zero-point, thermal or spin–orbit term.", "method": "Plane-wave PAW DFT, with a dipole correction and Gaussian smearing of 0.2 eV, extrapolated to none. r²SCAN+rVV10 relaxed the slabs at a cutoff of 570 eV with a shifted 2×2 mesh, and their energies are single points with a Γ-centred 3×3 mesh. rev-vdW-DF2, vdW-DF2 and RPBE each relaxed the lowest structure and its references again, with no search of its own (so a looser form may be lower in it) and with the slab scaled to its own lattice, at 510 eV (570 for vdW-DF2). The free adsorbate is in a box, at Γ with 0.01 eV of smearing. The DFT code's cutoffs are the middle of a smooth edge, and its single points have its search for lower electronic states. The slab's runs have no spin, and that with the adsorbate was tested for a magnetic state.", "slab": "The slab was cut from the bulk crystal, with 4 atomic layers. The lowest 2 are held at the bulk's places. Its cell has 64 Re, and one adsorbate on one side, which is 0.95 per nm².", "search": "The learned potential PET-MAD with D3 and another learned potential proposed poses from 208 starts and 24 further moves. DFT took a few steps in 8 trials, and went on to relax 4. The search was for the whole molecule, and didn't look for its reactions, whose products may lie much lower. Starts were put in contact, so a barrier may lie between the gas and a structure here.", "known_errors": "Against 21 measured energies of atoms, CH₃, CO and NO on late transition metals, most at a higher coverage than ours, r²SCAN+rVV10 failed our check. It missed them by 0.55 eV on average (23% of their mean), always binding too strongly, and changes between like cases by 0.14 eV (38%). The other methods' errors in the energies were 20% in rev-vdW-DF2, 8% in vdW-DF2 and 8% in RPBE. For CO and NO alone r²SCAN+rVV10's error was 51%, and it put CO on another site on 4 of 5 metals where it is measured on top. Against the RPA on its own structures, on Cu, Ru, Mo and TiN, r²SCAN+rVV10 bound molecules more strongly by 0.42 eV on average (44%, in 38 cases), and atoms and radicals by 0.45 eV (12%, in 17). rev-vdW-DF2 did so by 21% and 13%. In 70 random cases, two searches that were at least as thorough as this one differed by over 0.05 eV in five (by up to 1.2 eV, or about 50%), and in a sixth only one of them found a minimum with the molecule whole. So a lower structure is missed in a few per cent or more. In 25 cases, 1.3 to 2 times the area moved the energy by 0.02 eV on average (1%), and 0.19 at most. On ten metallic faces two more held layers moved CO's and O's energies by 0.06 eV on average (2%), and by 0.13 at most.", "adsorption_energy_eV": {"r²SCAN+rVV10": -3.34, "rev-vdW-DF2": -3.38, "vdW-DF2": -2.77, "RPBE": -2.75}, "agreement": "The 4 functionals agree on the sign. They span 0.63 eV, or 19% of r²SCAN+rVV10's value.", "in_r²SCAN+rVV10": {"geometry": {"about": "A bond here is a distance within 0.4 Å of the sum of two covalent radii, or 0.3 Å with H.", "binding": "Its N is bonded to 2 Re of the surface.", "bonds_to_the_surface": {"adsorbate N (which had bonds to 2 H) to surface Re": {"ang": [2.14, 2.14], "bond_index_ICOBI": [0.49, 0.49]}}, "height_of_its_lowest_N_over_the_outermost_Re_ang": 1.74, "its_most_changed_bonds_free_and_adsorbed_ang": {"N–H": [[1.026, 1.015], [1.026, 1.015]]}, "angles_free_and_adsorbed_deg": {"at its bonded N": [[102.8], [107.2]]}, "largest_move_in_the_slab_but_for_H_ang": {"Re": 0.12}, "shortest_distance_to_its_periodic_images_ang": 9.63}, "parts_of_the_energy_eV": {"straining_the_slab": 0.25, "straining_the_adsorbate": 0.02, "joining_the_two_in_those_shapes": -3.61}, "rVV10's_term_within_the_whole_eV": -0.18, "bader_charges_e": {"net_on_the_adsorbate's_atoms": -0.46, "at_its_closest_bonds_before_and_after": {"adsorbate N (which had bonds to 2 H)": [-0.67, -1.23], "surface Re": [-0.08, 0.17]}}, "dipole_of_the_free_adsorbate_debye": 1.77, "work_function_clean_and_covered_eV": [5.11, 4.67], "d_band_centre_of_the_clean_site_from_the_fermi_level_eV": {"Re": -0.39}, "moments_muB": {"free_adsorbate": 1.0, "clean_slab": 0.0, "slab_with_the_adsorbate": 0.0, "of_which_on_the_adsorbate_by_hirshfeld": 0.0}, "vibrations": {"about": "Harmonic and unscaled. The slab is fixed. Modes against the surface are rough, and those under 100 cm⁻¹ aren't listed.", "free_per_cm": [3455, 3361, 1531], "adsorbed_per_cm": [3508, 3432, 1573, 718, 701, 652, 496, 326, 143], "change_of_zero_point_energy_on_adsorption_eV": 0.2}, "other_relaxed_structures": [{"binding": "Its N is bonded to 1 Re of the surface.", "closest_bonds": ["adsorbate N (which had bonds to 2 H) to surface Re, 1.94 Å"], "energy_from_the_same_zero_eV": -2.78}], "structure": {"about": "In Å, from the slab's nearest atom, with z along the outward normal.", "cell_ang": [[11.006, 0.0, 0.0], [-5.503, 9.532, 0.0], [0.0, 0.0, 24.0]], "adsorbate": ["N 0.79 1.14 1.63", "H 0.09 1.54 2.25", "H 1.51 0.73 2.22"], "nearest_atoms_of_the_slab": ["Re 0.00 0.00 0.00", "Re 1.38 2.40 0.00", "Re 2.84 -0.04 -0.16", "Re -1.39 2.40 -0.15", "Re 1.40 0.79 -2.16", "Re 4.16 2.37 -0.12", "Re 1.42 -2.39 -0.12", "Re -2.71 -0.01 -0.13", "Re 0.04 4.75 -0.13", "Re -1.34 0.78 -2.20"]}}, "as_the_other_functionals_relaxed_it": {"rev-vdW-DF2": {"lattice_longer_by_percent": 0.5, "bond_from_its_N_to_Re_ang": 2.15}, "vdW-DF2": {"lattice_longer_by_percent": 3.0, "bond_from_its_N_to_Re_ang": 2.21}, "RPBE": {"lattice_longer_by_percent": 1.2, "bond_from_its_N_to_Re_ang": 2.17}}, "orbital_levels_from_the_vacuum_eV": {"about": "An empty level within 1.2 eV of the vacuum is left out.", "r²SCAN+rVV10": {"free_adsorbate": {"highest_filled": -7.51, "lowest_empty": -3.56}}}, "runs_below": "They are those on the slab with its adsorbate, and any that ran out of memory. The references' had like inputs, and are left out with their warnings. The first steps were stopped after six on purpose, which the DFT code can call a failure.", "run_times": ["relaxations with a learned potential, and not DFT (67 atoms): 15 s on one shared H100.", "search for poses with the learned potential PET-MAD-S 1.6.0 and D3 (67 atoms): 466 s on 16 vCPUs (AMD EPYC).", "r²SCAN+rVV10 first steps from several poses in the DFT code, 2 runs (67 atoms): 509 to 950 s each on 8 vCPUs (AMD EPYC, Intel Xeon).", "r²SCAN+rVV10 relaxation, 4 runs (67 atoms): 208 to 339 s each on 8 vCPUs (AMD EPYC, Intel Xeon).", "r²SCAN+rVV10 forces at displaced structures, for vibrations, in the DFT code (67 atoms): 1,776 s on 8 vCPUs (Intel Xeon).", "r²SCAN+rVV10 single point (67 atoms): 1,131 s on 16 vCPUs (Intel Xeon).", "r²SCAN+rVV10 single point (67 atoms): 241 s on 8 vCPUs (AMD EPYC).", "rev-vdW-DF2 relaxation (67 atoms): 108 s on 8 vCPUs (AMD EPYC).", "rev-vdW-DF2 single point (67 atoms): 82 s on 8 vCPUs (AMD EPYC).", "vdW-DF2 relaxation (67 atoms): 114 s on 8 vCPUs (AMD EPYC).", "vdW-DF2 single point (67 atoms): 137 s on 8 vCPUs (Intel Xeon).", "RPBE relaxation (67 atoms): 77 s on 8 vCPUs (AMD EPYC).", "RPBE single point (67 atoms): 176 s on 8 vCPUs (Intel Xeon)."]}